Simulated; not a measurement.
{"formula": "CoMn2Te4", "space_group": "Fd-3m", "property": "relaxed structure and formation energy", "method": {"name": "r²SCAN", "program": "dft", "known_error": "On magnetic metals in our tests, it missed measured formation enthalpies by 0.08 eV per atom and volumes by 2% on average. Its competing phases and elements may have used any of our builds. Put on one zero, their energies agreed within 0.13 meV per atom in nine of ten, but about one magnetic run in fifty ended in another state."}, "notes": ["A learned potential took the relaxation's first steps, and DFT finished it. No distortion of lower symmetry was looked for, except any that an order of spins or orbitals brings, so the crystal may be unstable against one.", "The values with spin–orbit coupling rest on a further run, with no atom moved and the spins started along c. All the others leave it out.", "The hull is built from a list of measured and predicted phases of these elements, in the same method. Most of those were relaxed by a learned potential and then loosely by DFT, which in a few left the potential's cell as it was.", "In our tests the cohesive energies of 22 transition metals missed by 0.4 eV per atom on average, and a compound carries its elements' errors in proportion.", "The states at the Fermi level are averaged over about 0.1 eV.", "Our list of phases has no other structure of this formula, so none was compared.", "r²SCAN can give a metal moments that are too large, or that the real one lacks, and can choose the wrong order."], "caution": "Some of these results are doubtful; see the notes after them.", "structure": {"origin_choice": 2, "cell": {"a": 11.319}, "sites": [["Co", "8a", 0.125, 0.125, 0.125], ["Mn", "16d", 0.5, 0.5, 0.5], ["Te", "32e", 0.2541, 0.2541, 0.2541]], "relaxed_in": "r²SCAN", "before_relaxation": {"source": "a calculated one from the Open Quantum Materials Database", "space_group": "Fd-3m", "origin_choice": 2, "cell": {"a": 11.051}, "sites": [["Co", "8a", 0.125, 0.125, 0.125], ["Mn", "16d", 0.5, 0.5, 0.5], ["Te", "32e", 0.2534, 0.2534, 0.2534]]}}, "values": {"formation_energy_eV_per_atom": -0.341, "energy_above_hull_meV_per_atom": 78, "cohesive_energy_eV_per_atom": 3.24, "band_gap_eV": 0.0, "states_at_fermi_level_per_eV_per_atom": 0.46, "unenhanced_sommerfeld_coefficient_mJ_per_K2_per_mol_of_atoms": 1.08, "density_g_per_cm3": 6.22, "volume_Å3_per_atom": 25.9, "magnetic_order": "ferrimagnetic", "kind_of_order_is_decided_in_this_method": true, "net_moment_μB_per_formula_unit": 5.2, "formation_energy_with_spin_orbit_eV_per_atom": -0.335, "band_gap_with_spin_orbit_eV": 0.0, "states_at_fermi_level_with_spin_orbit_per_eV_per_atom": 0.49, "dimensions_of_bonding": 3, "is_polar": false, "nearest_neighbours_Å": {"Co–Te": 2.53, "Mn–Te": 2.78}, "neighbours": {"Co": "4 Te at 2.53 Å [CoTe₄ tetrahedron]", "Mn": "6 Te at 2.78 Å [MnTe₆ octahedron]", "Te": "1 Co at 2.53 Å and 3 Mn at 2.78 Å"}, "lowest_mixture_of_other_formulas": [{"formula": "MnTe", "space_group": "P4/nmm", "share_of_atoms": 0.571, "formation_energy_eV_per_atom": -0.607, "structure_is_from": "our own calculations"}, {"formula": "CoTe2", "space_group": "Pnnm", "share_of_atoms": 0.429, "formation_energy_eV_per_atom": -0.167, "structure_is_from": "the Materials Project"}], "energy_above_that_mixture_meV_per_atom": 78}, "notes_on_the_results": {"notes": ["Through its 4 Te, Co shares corners with 12 Mn. Through its 6 Te, Mn shares edges with 6 Mn, and corners with 6 Co.", "The formation energy is relative to ferromagnetic fcc Co (lower in r²SCAN than its usual form), antiferromagnetic δ-Mn (lower in r²SCAN than its usual form) and trigonal Te.", "The MnTe in the mixture lies 49 meV per atom below its usual form, which is in space group P6_3/mmc (COD 1537607).", "The Co and Mn ions lie on a symmetry axis and, by a rough count from the net moment, may have their d level partly filled, and no run started from a Jahn–Teller distortion that alternates from ion to ion. So r²SCAN could have missed a gap that needs such a distortion, or an order of the orbitals or charges."]}, "run_times": {"relaxation_and_ground_state": ["The learned potential PET-OMat, first guess at the structure, which DFT may not use (14 atoms): 12 s on 4 vCPUs (AMD EPYC).", "r²SCAN single point, 7 runs (14 atoms, spin-polarised): from 18 s (3×3×3 k-mesh) to 69 s (6×6×6 k-mesh) on 4 vCPUs (Intel Xeon), summing to 4.6 min.", "r²SCAN single point, 6 runs (spin-polarised, light settings): from 12 s to 32 s (both of those: 14 atoms, 5×5×5 k-mesh) on 16 vCPUs, summing to 2.0 min.", "r²SCAN relaxation, 2 runs (14 atoms, 5×5×5 k-mesh, spin-polarised, 5 steps): 17 to 18 s each on 16 vCPUs (Intel Xeon).", "r²SCAN single point with band energies (14 atoms, 6×6×6 k-mesh, bands at 29 k-points, spin-polarised): 36 s on 16 vCPUs (Intel Xeon).", "r²SCAN single point with density of states (14 atoms, 4×4×4 k-mesh, 8×8×8 k-mesh for the density of states, spin-polarised): 18 s on 16 vCPUs (Intel Xeon).", "r²SCAN+SOC single point with density of states (14 atoms, 4×4×4 k-mesh, 8×8×8 k-mesh for the density of states): 35 s on 16 vCPUs (AMD EPYC).", "Together these used 84 vCPU-minutes."]}}